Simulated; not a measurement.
{"formula": "PdAg2Au8", "space_group": "C2/m", "property": "relaxed structure and formation energy", "method": {"name": "r²SCAN", "program": "dft", "known_error": "On alloys and other crystals with few anions or none in our tests, it missed measured formation enthalpies by 0.05 eV per atom and volumes by 1.5% on average. Its competing phases and elements may have used any of our builds. Put on one zero, their energies agreed within 0.13 meV per atom in nine of ten, but about one magnetic run in fifty ended in another state."}, "notes": ["A learned potential took the relaxation's first steps, and DFT finished it. No distortion of lower symmetry was looked for, except any that an order of spins or orbitals brings, so the crystal may be unstable against one.", "The values with spin–orbit coupling rest on a further run, with no atom moved. All the others leave it out.", "The hull is built from a list of measured and predicted phases of these elements, in the same method. Most of those were relaxed by a learned potential and then loosely by DFT, which in a few left the potential's cell as it was.", "In our tests the cohesive energies of 22 transition metals missed by 0.4 eV per atom on average, and a compound carries its elements' errors in proportion.", "The states at the Fermi level are averaged over about 0.1 eV.", "A label such as Au1 counts that element's sites, in the structure's order.", "The formation energy is relative to fcc Pd (ferromagnetic in r²SCAN, unlike the real metal; the moments lower that metal by about 10 meV per Pd atom), fcc Ag and fcc Au.", "Our list of phases has no other structure of this formula, so none was compared."], "values": {"formation_energy_eV_per_atom": -0.071, "energy_above_hull_meV_per_atom": 3, "cohesive_energy_eV_per_atom": 3.45, "band_gap_eV": 0.0, "states_at_fermi_level_per_eV_per_atom": 0.28, "unenhanced_sommerfeld_coefficient_mJ_per_K2_per_mol_of_atoms": 0.66, "density_g_per_cm3": 16.66, "volume_Å3_per_atom": 17.2, "magnetic_order": "none", "formation_energy_with_spin_orbit_eV_per_atom": -0.072, "band_gap_with_spin_orbit_eV": 0.0, "states_at_fermi_level_with_spin_orbit_per_eV_per_atom": 0.29, "dimensions_of_bonding": 3, "is_polar": false, "nearest_neighbours_Å": {"Au–Au": 2.87, "Pd–Au": 2.87, "Ag–Au": 2.88}, "neighbours": {"Pd": "12 Au (4 at 2.87, 4 at 2.88 and 4 at 2.90 Å) [cuboctahedron]", "Ag": "10 Au (1 at 2.88, 3 at 2.90 and 6 at 2.91 Å) and 2 Ag at 2.90 Å [cuboctahedron]", "Au1": "1 Pd at 2.87 Å, 8 Au at 2.88 to 2.93 Å and 3 Ag (1 at 2.88 and 2 at 2.91 Å) [cuboctahedron]", "Au2": "1 Pd at 2.87 Å, 8 Au (4 at 2.89, 2 at 2.91 and 2 at 2.93 Å) and 3 Ag (2 at 2.90 and 1 at 2.91 Å) [cuboctahedron]", "Au3": "7 Au at 2.87 to 2.91 Å, 2 Pd at 2.90 Å and 3 Ag at 2.91 Å [cuboctahedron]", "Au4": "9 Au at 2.87 to 2.93 Å, 2 Pd at 2.88 Å and 1 Ag at 2.90 Å [cuboctahedron]"}, "lowest_mixture_of_other_formulas": [{"formula": "AgAu3", "space_group": "Pm-3m", "share_of_atoms": 0.661, "formation_energy_eV_per_atom": -0.06, "structure_is_from": "the Materials Project"}, {"formula": "Pd3Au8", "space_group": "C2/m", "share_of_atoms": 0.273, "formation_energy_eV_per_atom": -0.099, "structure_is_from": "Alexandria"}, {"formula": "PdAgAu2", "space_group": "P4/mmm", "share_of_atoms": 0.066, "formation_energy_eV_per_atom": -0.122, "structure_is_from": "Alexandria"}], "energy_above_that_mixture_meV_per_atom": 3}, "structure": {"cell": {"a": 14.754, "b": 4.107, "c": 6.462, "beta": 104.92}, "sites": [["Pd", "2a", 0, 0, 0], ["Ag", "4i", 0.2731, 0, 0.3636], ["Au", "4i", 0.091, 0, 0.4501], ["Au", "4i", 0.1804, 0, 0.9078], ["Au", "4i", 0.3641, 0, 0.8201], ["Au", "4i", 0.4552, 0, 0.2709]], "relaxed_in": "r²SCAN", "before_relaxation": {"source": "a calculated one from the Alexandria database", "space_group": "C2/m", "cell": {"a": 14.955, "b": 4.095, "c": 6.603, "beta": 105.46}, "sites": [["Pd", "2a", 0, 0, 0], ["Ag", "4i", 0.2732, 0, 0.3636], ["Au", "4i", 0.0907, 0, 0.4505], ["Au", "4i", 0.1805, 0, 0.9086], ["Au", "4i", 0.3644, 0, 0.8198], ["Au", "4i", 0.4552, 0, 0.2698]]}}, "notes_on_the_results": {"notes": ["The relaxed crystal is itself among the listed phases, one from Alexandria.", "No lower state came from starting with parallel or opposed spins."]}, "run_times": {"relaxation_and_ground_state": ["The learned potential PET-MAD, first guess at the structure, which DFT may not use (11 atoms): 13 s on 4 vCPUs (AMD EPYC).", "r²SCAN single point, 5 runs (11 atoms): from 18 s (200 k-points, light settings) to 28 s (240 k-points, light settings) on 4 vCPUs (AMD EPYC), summing to 1.9 min.", "r²SCAN single point, 8 runs: from 11 s (11 atoms, 200 k-points, spin-polarised, light settings) to 43 s (22 atoms, 120 k-points, spin-polarised, light settings) on 16 vCPUs (AMD EPYC), summing to 3.1 min.", "r²SCAN relaxation, 2 runs (11 atoms): 12 s (200 k-points, 5 steps) and 22 s (450 k-points, 4 steps) on 16 vCPUs (AMD EPYC).", "r²SCAN single point with band energies (11 atoms, 240 k-points, bands at 366 k-points): 28 s on 16 vCPUs (AMD EPYC).", "r²SCAN single point with density of states (11 atoms, 135 k-points, 1,080-point k-mesh for the density of states): 15 s on 16 vCPUs (AMD EPYC).", "r²SCAN+SOC single point with density of states (11 atoms, 135 k-points, 1,080-point k-mesh for the density of states): 64 s on 16 vCPUs (AMD EPYC).", "Together these used 95 vCPU-minutes."]}}